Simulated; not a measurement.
{"film": "CuAl2", "face": "θ-CuAl₂(101)", "precursor": "Cu(dmap)2", "co_reactants": ["AlH(CH3)2"], "abbreviations": {"Hdmap": "1-dimethylamino-2-propanol, C5H13NO", "dmap": "1-dimethylamino-2-propoxide, C5H12NO"}, "about": "A calculated cycle of thermal atomic layer deposition (ALD), in growth on one face of the film itself, so it says nothing of nucleation on another material. Its values are calculated, and use a measurement only where they say so. The precursor and the process may never have been tried, and volatility wasn't calculated. * marks an adsorbed species, (g) a gas and (s) a solid. Formulas show which atoms are joined, and no multiple bonds.", "caveat": "In rev-vdW-DF2's tests of this slab with Cl, CO and an adatom, a finer k-mesh than the energies' moved an energy of adsorption by up to 0.03 eV (2.5%), a wider cell (where the site was the same) by 0.01 eV (1.1%), and more held layers by 0.11 eV (10.4%), where the percentages are of those energies' mean size. By rev-vdW-DF2's static energies this ending would take up more Al even at the film's Al-poor limit, so a lone fragment here binds to a face that would probably be partly covered. The film is taken to be this form of the crystal, though it may grow in another, or be amorphous.", "series": ["Thermal ALD on θ-CuAl₂(101) with AlH(CH3)2, in which the metal's precursor changes", "Thermal ALD on θ-CuAl₂(101) from Cu(dmap)2, in which the co-reactant changes", "Thermal ALD from Cu(dmap)2 and AlH(CH3)2, in which the film or its face changes"], "conditions": "Cu(dmap)2 at 10 Pa for 2 s, then AlH(CH3)2 at 100 Pa for 10 s, each followed by 5 s in vacuum. Single AlH(CH3)2 units are in equilibrium with larger molecules, which are taken to land as such units with no barrier.", "method": {"slab": "The slab was cut from the crystal at rev-vdW-DF2's lattice (a = 6.044, c = 4.870 Å), and is 6.3 Å thick, with its lowest 42% of atoms held and Al and Cu outermost. In rev-vdW-DF2 its surface energy is 20% above that of the lowest face that was tried, (001), at chemical potentials midway between those of the film's equilibria with its two neighbouring solids.", "dft": "Plane-wave PAW DFT in our DFT code. Each adsorbed fragment and each step was calculated alone on a slab about 11 to 14 Å wide. Learned potentials proposed poses and paths, and rev-vdW-DF2 gave the structures and the adsorbates' harmonic vibrations. r²SCAN+rVV10, optB88-vdW and RPBE are single points on those. optB88-vdW is close kin to rev-vdW-DF2, so their agreement shows little. RPBE has no dispersion, and can leave a molecule unbound on those structures, which acts as a false barrier to its landing, so its kinetics means little for bulky precursors.", "network": "The steps were listed by rule: the loss of each ligand, the scissions of small fragments, chosen transfers of H and of ligands, and the ways to volatile products. A step outside that list may be faster. A metal complex or silane that any of our cycles doses is taken only in the pose in which it lands, even where a step makes it on the face. Some have a form that is lower by 0.2 to about 2 eV, so such a step can be far too slow. A larger ligand breaks down only by the one or two routes that a rough search with the learned potential PET-MAD found easiest, and takes H in one order. That choice matters: for one Ru precursor, adding other cycles' carbon fragments cut the growth 7 to 600 times, and the precursor's own deposition thousands of times. The co-reactant by itself runs on all this cycle's steps, which depend on the precursor's ligands, so its own deposit, and whether growth counts as self-limited, can differ greatly between cycles on one face.", "rates": "Harmonic transition-state theory, on the adsorbates' own modes less a saddle's lowest, with those under 50 cm⁻¹ raised to that, and ideal gases with their full entropy. There's no tunnelling, and equivalent paths count once. Diffusion and a molecule's landing in its adsorbed state are assumed to have no barrier. An atom joins or leaves a solid, with no barrier, as a bare adatom. On a flat face a lone one usually lies well above the solid, so the last ligand may leave more easily at a real step or island. A metal atom can also do so with one of the face's O, as at a kink, and in a further run with one halogen. Either can give etching, which may or may not be real. Where DFT's layers of a compound film's own elements, or of Al or Zn, gather into islands, atoms also pass straight between those and the solids, which can speed etching as well as growth, though a step's values are a lone adatom's. Other atoms first have to leave theirs.", "simulation": "Our own mean-field rate equations, with 15 sites a nm² and nothing fitted to measurements, ran from the clean face for up to 100 cycles. Residues can go on building up for thousands, so even a growth that isn't marked as still changing may later fall, or stop. By-products never return, one with a metal, Si or B but no C or H leaves no faster than its vapour pressure in that functional allows (where it isn't also a reactant, and the calculated solids and 100 Pa of O2 can make it up; RPBE's is often many powers of ten above the others', and can give false etching), and the face keeps its structure. In a cycle, residues stay on top and block the face, and a solid that their chemical potentials favour is only noted. The precursor was also run by itself, on the steps that all its cycles on this face share, and once more with its metal's carbides, nitrides, oxides and phosphides free to grow and one atomic layer of the film within reach. Any carbon of its own can also become graphite, with no barrier, in a third such run, and in no other. In those three its own O, and its N except on a nitride, are crowded as its other fragments are. No other solid has a surface of its own, so the model can miss the growth of an oxide that ends a real window. The cycles ended sooner only where they repeated exactly, or were very slow to integrate. Any others are marked as still changing if their deposit varied by over 5% plus 0.005 atoms a nm² in the last 30, unless they swing. A swing's mean can depend on the time steps. The metal and each calculated compound of the film's two elements can grow, with no barrier to nucleation or to mixing, though a bare metal atom reaches a compound only through its pure solid, and one atomic layer of the earlier film can react in each cycle, or in the whole of a reactant's run by itself. Many windows rest on that depth. Bare foreign adatoms that are under 1e-20 a site name no solid, unless the face also holds islands of them, or bare carbon chains.", "crowding": "A fragment's binding weakens as in DFT's layers of it, or of one with the same two or more atoms other than H, and steeply beyond the densest, which a small cell can make too sharp for a large ligand. Any other, and NH3, is raised by the layer's spreading pressure times its van der Waals footprint, and if it's volatile by at most its binding. Any attraction in DFT's layers is left out, unless single atoms gather into islands. A gas with a calculated vapour pressure counts as volatile above 1e-4 Pa, a sharp switch that can itself start or stop the growth. Only this cycle's own layers lend their curves, so another cycle on this face may crowd the same fragment differently. A molecule that may lie on top of the layer takes almost no room, so one that evaporates slowly can pile up past a layer. A metal complex's saddle is raised as its reactants are, and any other by the mean of its two sides. There are no hydrogen bonds between unlike species, so NH3 and H2O are hindered too much. In 5678 of our rev-vdW-DF2 calculations of a fragment or a saddle in a layer of another, made after this rule was chosen, the mean rise was 0.52 eV, and 0.80 eV by this rule, whose mean error was 0.50 eV (77% of the rises' mean size). 40% of those layers were of O, CO, Cl or F, and 75% on pure metals. A full layer can jam, since a step's products need their whole size in it, which can give a false lack of growth. Growth can be very sensitive to those sizes: making one residue 7% smaller cut one cycle's a hundredfold, and giving fragments that differ only in H their own sizes, in place of one, moved some onsets by over 200 K, in several functionals alike. The model also assumes that H crowds only H, that bare metal atoms crowd only each other, that a co-reactant's own O, N, halogen, Si, B, Al or Zn species crowd only each other (but for O beside a halide or oxide precursor), and that all the rest crowd each other. In DFT's layers those groups do crowd each other. The assumption stands in for a real layer's defects and for reactions on top of it, so the groups' amounts can add up to more than a real face holds. One further run has a single group. Where a layer was calculated in two cells, and its lone fragment binds more strongly in the wider one than in the narrower, that gain is left out, as is any smaller repulsion."}, "checks_against_measurements": ["This model missed our pass mark against published processes (70% of each outcome right, and temperatures within 50 K, better than guessing their median and 75% in order). So did an earlier version, whose cases guided its changes. It ran at its own doses, on flat faces, and is fitted to no case, but wasn't built blind to any. Growth counted, self-limited or not, at any temperature that the paper tried, unless one foreign solid stayed favoured. The figures are rev-vdW-DF2's. Its new cases are too few for a pass. Of 6 processes that grew the metal, it grew it in 3, but all of those are just old cases with one more dose. In 6 that grew an oxide or a nitride, it grew no metal, but nothing else either. For 7 precursors, its temperatures of decomposition were a mean 219 K from the published ones (42% of the absolute temperature; +162 K with its sign), or 120 K (23%; +40 K) if their carbon can become graphite, against 85 K for guessing their median. Many of the published ones are only upper bounds, and one is disputed. On the old cases, which are no test of the changes, it grew the metal in 19 of the 24 that did (RPBE in 4, and rev-vdW-DF2 in 2 if every adsorbate crowds every other), and wrongly in 3 of the 11 that didn't. It was off by 78 K (16%; +58 K) in 18 lowest reported temperatures of growth, against 47 K for guessing, and by 267 K (50%; +255 K) in 8 of decomposition, or 126 K (24%; +37 K) with graphite, against 86 K. Temperatures outside 50 to 650 °C count as those ends, and without graphite 9 of the 15 precursors didn't decompose below 650 °C. Most of the processes that grew the metal burn the ligands of Ru, Rh or Ir, and none confirms the model's growth from a chloride, or of a silicide or an aluminide.", "The model also missed our pass mark on published processes for Co, Cu, Ni, Pt, W and four nitrides, with no silicide or aluminide among them. They were listed beforehand, but the model was then changed after runs on closely related cycles, and a few weren't calculated. In rev-vdW-DF2 it grew the metal in 13 of 15 that did (7 if every adsorbate crowds every other, and 4 in RPBE), though two of those were only a Cu precursor's own decomposition. The count stayed at 13 until more of nitrogen's steps were added, which made it 14, but that came after these results had been seen, so the gain is no test. It grew the metal in just 2 of 12 more that had been set aside as poorer tests. It grew a conducting nitride in 2 of 10 that did, and only from 450 °C. Of 28 that gave an oxide, another nitride or nothing, it wrongly grew the conductor in 11 (4 with that crowding), and nothing in 14. With O₂ or O₃ as the only co-reactant, all 12 processes of Co, Cu, Ni and W really gave oxides, but it gave the metal in 7. It was off by a mean 122 K (23% of the absolute temperature; +89 K with its sign) in 11 lowest reported temperatures of growth, most of all on the nitrides, against 79 K for guessing their median. In 11 temperatures of decomposition, many only bounds and none on Cu or Ni, it was off by 264 K (51%; +264 K), or 135 K (26%; +84 K) with graphite, against 66 K. Those figures count as 650 °C the 2 that didn't grow below that, and the 7 that didn't decompose (1 with graphite).", "Against the tabulated enthalpies of 26 whole reactions of 12 precursors (halides, carbonyls and RuO₄), for each molecule of precursor, the mean absolute error was 1.57 eV (47% of the mean size) in rev-vdW-DF2, 1.59 (47%) in r²SCAN+rVV10, 1.94 (57%) in optB88-vdW and 1.76 (52%) in RPBE. Every one was too far uphill in every method, so the methods' spread doesn't show this error. VASP repeated three of them in all but RPBE, and was a further 0.05 to 0.36 eV uphill (2% to 13% of the error). In rev-vdW-DF2, 93 differences between them of over 0.3 eV (5.1 on average) were 15% off, and 95% had the right sign. So rev-vdW-DF2 missed our pass mark (0.5 eV and 15%). For 3 that burn two precursors' ligands, the mean absolute error was 5.53 eV (8.9% of the mean size) in rev-vdW-DF2, 4.46 (7.1%) in r²SCAN+rVV10, 5.67 (9.1%) in optB88-vdW and 4.88 (7.8%) in RPBE. So rev-vdW-DF2 missed our pass mark (the same).", "Against 15 barriers of small molecules on Ru, Rh, Ir and NiAl, derived from measurements (three are those of functionals that match molecular beams, one of them RPBE), the mean absolute error was 0.41 eV (46% of the mean size) in rev-vdW-DF2, 0.50 (55%) in r²SCAN+rVV10, 0.35 (39%) in optB88-vdW and 0.16 (18%) in RPBE. On average rev-vdW-DF2 put the 7 from the gas 0.56 eV (77%) too low, the 5 splittings on the surface 0.29 eV (31%) too low and the 3 recombinations 0.28 eV (22%) too high. In rev-vdW-DF2, 29 differences between them of over 0.2 eV (0.87 on average) were 58% off, and 86% had the right sign. So rev-vdW-DF2 missed our pass mark (0.2 eV and 25%, with differences under 50% off and 85% right in sign). RPBE met it. Trends between faces are barely tested. No measured case had a halogen, a precursor or a large ligand, or was on Mo or a silicide.", "Against 9 binding energies of H, O and small molecules on Ru, Rh and Ir, derived from measurements, the mean absolute error was 0.33 eV (29% of the mean size) in rev-vdW-DF2, 0.49 (43%) in r²SCAN+rVV10, 0.33 (29%) in optB88-vdW and 0.29 (25%) in RPBE. In rev-vdW-DF2, all of them were too strong. RPBE's error is mostly that of NH₃ and two alkanes, which it binds too weakly or not at all. In rev-vdW-DF2, 7 differences between them of over 0.2 eV (0.61 on average) were 25% off, and 100% had the right sign. So rev-vdW-DF2 missed our pass mark (0.2 eV and 25%, with differences under 50% off and 85% right in sign). Trends between faces are barely tested. No measured case had a halogen, a precursor or a large ligand, or was on Mo or a compound."], "this_network": {"fragments": 107, "steps": {"with a saddle": 158, "with no saddle on their lowest proposed path": 2, "with an estimated top": 2}, "layers": 20}, "how_steps_are_given": "Each functional's list is the reaction energy and the barrier (electronic, in eV), and log10 of the rate constant per second at 200, 300 and 400 °C. All are for the bare face, and count from reactants that lie apart, so crowding changes them. A rate is the constant times each reactant's coverage, and a landing's is for one site at its dose's pressure. The bonds and the prefactor are rev-vdW-DF2's, and the prefactor goes with the electronic barrier at 300 °C. The lists of fastest steps rank only scissions, chosen transfers and desorption, and not additions or most other reverse steps, which may be faster.", "cycle": {"simulation": "rev-vdW-DF2's at 50 °C", "outcome": "growth, off the film's composition, with solid Al2O3 favoured; the co-reactant by itself, from the clean face, goes on depositing its own metal", "its mean cycle's balance for each Cu atom, to two figures, without traces but with side reactions, which an endless supply of gas can make huge": "Cu(dmap)2(g) + 0.73 [AlH(CH3)2]2(g) + 2.5 AlH(CH3)2(g) → 0.96 CuAl(s) + 0.22 Al(dmap)(CH3)2(g) + 0.2 AlH2(dmap)(g) + 2.5 Al(CH3)3(g) + 0.11 AlH2(CH3)(g) + 1.6 Hdmap(g) + 0.89 H2(g)", "route": "One closed route along that cycle's net flows, for one unit of CuAl. Others run beside it, so its net reaction needn't be the balance.", "net": {"reaction": "Cu(dmap)2(g) + 3 AlH(CH3)2(g) → CuAl(s) + 2 Al(CH3)3(g) + 2 Hdmap(g) + 1/2 H2(g)", "electronic energy, and free energy at 200, 300 and 400 °C with each gas at 1 bar, in eV": {"rev-vdW-DF2": [-3.3, -3.35, -3.42, -3.47], "r²SCAN+rVV10": [-3.35, -3.4, -3.46, -3.52], "optB88-vdW": [-2.96, -3.01, -3.07, -3.13], "RPBE": [-3.49, -3.54, -3.6, -3.65]}, "agreement": "The functionals agree on the sign at 300 °C, where they differ by up to 0.53 eV, or 16% of its mean size.", "by_other_methods": {"about": "Enthalpy at 298 K, partly from measurement. The gases and the solid's free atoms are in each method, in Gaussians, with rev-vdW-DF2's vibrations. The atoms condense by their elements' measured enthalpies of sublimation (CRC Handbook, 2000), and a compound forms from its elements in rev-vdW-DF2. It has no spin–orbit coupling, whose lowering of a heavy atom would put deposition further downhill. No rate or simulation uses it. Against the tabulated enthalpies of 12 reductions of gaseous halides and oxides by H₂, the mean absolute error was 0.46 eV (20% of the mean size) in ωB97M-V, 0.55 (23%) in ωB97M(2) and 0.35 (15%) in CCSD(T). So ωB97M-V missed our pass mark (0.5 eV and 15%). On the 26 reactions by which the slabs' methods were checked, the mean absolute error was 0.72 eV (21% of the mean size) in ωB97M-V, 0.85 (25%) in ωB97M(2) and 0.32 (9.4%) in CCSD(T). On the 3 that burn ligands, the mean absolute error was 1.68 eV (2.7% of the mean size) in ωB97M-V, 1.68 (2.7%) in ωB97M(2) and 0.32 (2.1%) in CCSD(T) (on the 1 that gave a value). No scored case had Rh or Ir.", "enthalpy_at_25_°C_eV": {"ωB97M-V": -2.89, "ωB97M(2)": -2.85}}}, "doses": [{"dose": "Cu(dmap)2", "sum": "Cu(dmap)2(g) + 2 H* → Cu* + 2 Hdmap(g)", "steps": [{"step": "Cu(dmap)2(g) → Cu(dmap)2*", "rev-vdW-DF2": [-4.11, 0.0, 3.7, 3.7, 3.6], "r²SCAN+rVV10": [-4.27, 0.0, 3.7, 3.7, 3.6], "optB88-vdW": [-4.36, 0.0, 3.7, 3.7, 3.6], "RPBE": [-2.34, 0.0, 3.7, 3.7, 3.6]}, {"step": "Cu(dmap)2* → Cu(dmap)* + dmap*, with no saddle by assumption", "note": "Many starts of Cu(dmap)2* fell apart as they relaxed on the learned potential PET-MAD, so the simulation lets it split and rejoin with no saddle, beside any path that has one. DFT didn't test that.", "reaction_energy_eV": {"rev-vdW-DF2": -1.47, "r²SCAN+rVV10": -1.61, "optB88-vdW": -1.38, "RPBE": -1.08}}, {"step": "Cu(dmap)* → Cu* + dmap*", "rev-vdW-DF2": [-0.17, 0.39, 8.9, 9.5, 10.0], "r²SCAN+rVV10": [-0.01, 0.52, 7.4, 8.3, 9.0], "optB88-vdW": [-0.21, 0.35, 9.3, 9.9, 10.3], "RPBE": [-0.08, 0.31, 9.7, 10.2, 10.6], "bonds_at_the_saddle": "Cu–N 2.96 Å", "log10_prefactor": 12.9}, {"step": "dmap* + H* → Hdmap*", "times": "2", "rev-vdW-DF2": [0.94, 1.28, 0.6, 2.9, 4.5], "r²SCAN+rVV10": [1.03, 1.44, -1.1, 1.5, 3.3], "optB88-vdW": [1.04, 1.37, -0.4, 2.1, 3.8], "RPBE": [0.78, 1.22, 1.3, 3.5, 5.0], "bonds_at_the_saddle": "O–H 1.38 Å", "log10_prefactor": 14.2}, {"step": "Hdmap* → Hdmap(g)", "times": "2", "rev-vdW-DF2": [1.43, 1.43, 3.9, 6.3, 8.0], "r²SCAN+rVV10": [1.63, 1.63, 1.7, 4.6, 6.5], "optB88-vdW": [1.52, 1.52, 2.9, 5.5, 7.4], "RPBE": [0.16, 0.16, 13.0, 13.1, 13.1], "log10_prefactor": 18.9}]}, {"dose": "AlH(CH3)2", "sum": "3 AlH(CH3)2(g) + Cu* → CuAl(s) + 2 Al(CH3)3(g) + 1/2 H2(g) + 2 H*", "steps": [{"step": "AlH(CH3)2(g) → AlH(CH3)2*", "times": "3", "rev-vdW-DF2": [-1.37, 0.0, 3.7, 4.8, 4.9], "r²SCAN+rVV10": [-1.66, 0.0, 2.7, 4.1, 4.8], "optB88-vdW": [-1.39, 0.0, 3.6, 4.7, 4.9], "RPBE": [-0.76, 0.0, 4.6, 5.0, 4.9]}, {"step": "AlH(CH3)2* → Al(CH3)2* + H*", "times": "2", "rev-vdW-DF2": [-0.11, 0.13, 12.5, 12.7, 12.9], "r²SCAN+rVV10": [-0.16, 0.11, 12.7, 12.9, 13.0], "optB88-vdW": [-0.08, 0.13, 12.4, 12.7, 12.8], "RPBE": [-0.16, 0.13, 12.5, 12.7, 12.9], "bonds_at_the_saddle": "Al–H 2.77 Å", "log10_prefactor": 13.8}, {"step": "AlH(CH3)2* → AlH(CH3)* + CH3*", "rev-vdW-DF2": [-0.05, 0.25, 9.3, 9.8, 10.1], "r²SCAN+rVV10": [-0.07, 0.17, 10.3, 10.6, 10.8], "optB88-vdW": [0.0, 0.3, 8.8, 9.4, 9.8], "RPBE": [-0.04, 0.36, 8.3, 8.9, 9.4], "bonds_at_the_saddle": "Al–C 2.48 Å", "log10_prefactor": 12.0}, {"step": "AlH(CH3)* → Al(CH3)* + H*", "rev-vdW-DF2": [-0.14, 0.31, 10.3, 10.8, 11.2], "r²SCAN+rVV10": [-0.33, 0.19, 11.5, 11.8, 12.1], "optB88-vdW": [-0.05, 0.38, 9.5, 10.2, 10.6], "RPBE": [-0.21, 0.27, 10.7, 11.1, 11.5], "bonds_at_the_saddle": "Al–H 2.24 Å", "log10_prefactor": 13.5}, {"step": "Al(CH3)* → Al* + CH3*", "rev-vdW-DF2": [0.08, 0.76, 3.6, 5.0, 6.0], "r²SCAN+rVV10": [-0.01, 0.9, 2.2, 3.8, 5.0], "optB88-vdW": [0.08, 0.76, 3.7, 5.0, 6.0], "RPBE": [0.22, 0.94, 1.7, 3.4, 4.6], "bonds_at_the_saddle": "Al–C 2.40 Å", "log10_prefactor": 11.7}, {"step": "Al(CH3)2* + CH3* → Al(CH3)3*, with no saddle by assumption", "times": "2", "note": "Many starts of Al(CH3)3* fell apart as they relaxed on the learned potential PET-MAD, so the simulation lets it split and rejoin with no saddle, beside any path that has one. DFT didn't test that.", "reaction_energy_eV": {"rev-vdW-DF2": 0.31, "r²SCAN+rVV10": 0.38, "optB88-vdW": 0.32, "RPBE": 0.43}}, {"step": "Al(CH3)3* → Al(CH3)3(g)", "times": "2", "rev-vdW-DF2": [0.87, 0.87, 8.7, 10.1, 11.1], "r²SCAN+rVV10": [1.08, 1.08, 6.4, 8.3, 9.5], "optB88-vdW": [0.9, 0.9, 8.4, 9.9, 10.9], "RPBE": [0.03, 0.03, 13.0, 13.1, 13.1], "log10_prefactor": 17.8}, {"step": "2 H* → H2*", "times": "1/2", "rev-vdW-DF2": [0.45, 1.13, 1.8, 3.9, 5.4], "r²SCAN+rVV10": [0.78, 1.2, 1.1, 3.3, 4.8], "optB88-vdW": [0.41, 1.2, 1.1, 3.3, 4.9], "RPBE": [0.34, 1.17, 1.5, 3.6, 5.1], "bonds_at_the_saddle": "H–H 1.23 Å", "log10_prefactor": 13.9}, {"step": "H2* → H2(g)", "times": "1/2", "rev-vdW-DF2": [0.04, 0.04, 11.5, 11.4, 11.4], "r²SCAN+rVV10": [0.04, 0.04, 11.6, 11.5, 11.4], "optB88-vdW": [0.06, 0.06, 11.4, 11.3, 11.3], "RPBE": [-0.01, 0.0, 12.1, 11.9, 11.7], "log10_prefactor": 11.8}, {"step": "Cu* → Cu(s)", "reaction_energy_eV": {"rev-vdW-DF2": 0.0, "r²SCAN+rVV10": 0.02, "optB88-vdW": -0.02, "RPBE": 0.13}}, {"step": "2/3 Cu(s) + Al* → 1/3 Cu2Al3(s)", "reaction_energy_eV": {"rev-vdW-DF2": -0.3, "r²SCAN+rVV10": -0.27, "optB88-vdW": -0.33, "RPBE": -0.3}}, {"step": "Cu2Al3(s) → 2 CuAl(s) + Al*", "times": "1/3", "reaction_energy_eV": {"rev-vdW-DF2": -0.03, "r²SCAN+rVV10": -0.05, "optB88-vdW": 0.03, "RPBE": -0.03}}, {"step": "Cu(s) + Al* → CuAl(s)", "times": "1/3", "reaction_energy_eV": {"rev-vdW-DF2": -0.46, "r²SCAN+rVV10": -0.43, "optB88-vdW": -0.48, "RPBE": -0.46}}]}]}, "competing_reactions": {"fastest_steps_of_each_reactant_and_ligand": {"Cu(dmap)2*": [{"step": "Cu(dmap)2* → Cu(dmap)* + dmap*, with no saddle by assumption", "values": "as above"}, {"step": "Cu(dmap)2* → Cu(dmap)* + dmap*", "rev-vdW-DF2": [-1.47, 0.22, 9.9, 10.3, 10.6], "r²SCAN+rVV10": [-1.61, 0.17, 10.4, 10.7, 10.9], "optB88-vdW": [-1.38, 0.21, 9.9, 10.3, 10.6], "RPBE": [-1.08, 0.31, 8.9, 9.5, 9.9], "bonds_at_the_saddle": "Cu–N 2.89 Å", "log10_prefactor": 12.2}, {"step": "Cu(dmap)2* + H* → Cu(dmap)* + Hdmap*", "note": "Its top isn't a converged saddle, but is held where a learned potential's was.", "rev-vdW-DF2": [-0.53, 5.1, 6.5, 7.5], "r²SCAN+rVV10": [-0.58, 0.79, 4.7, 6.1, 7.1], "optB88-vdW": [-0.35, 0.79, 4.7, 6.2, 7.2], "RPBE": [-0.3, 0.79, 4.7, 6.1, 7.1], "log10_prefactor": 13.1}, {"step": "Cu(dmap)2* → Cu(dmap)2(g)", "rev-vdW-DF2": [4.11, 4.11, -24.9, -17.5, -12.3], "r²SCAN+rVV10": [4.27, 4.27, -26.6, -18.9, -13.5], "optB88-vdW": [4.36, 4.36, -27.5, -19.6, -14.1], "RPBE": [2.34, 2.34, -6.1, -1.9, 1.0], "log10_prefactor": 18.7}], "AlH(CH3)2*": [{"step": "AlH(CH3)2* → Al(CH3)2* + H*", "values": "as above"}, {"step": "AlH(CH3)2* → AlH(CH3)* + CH3*", "values": "as above"}, {"step": "AlH(CH3)2* → AlH(CH3)2(g)", "rev-vdW-DF2": [1.37, 1.37, 3.1, 5.5, 7.1], "r²SCAN+rVV10": [1.66, 1.66, 0.0, 2.9, 4.9], "optB88-vdW": [1.39, 1.39, 2.9, 5.3, 6.9], "RPBE": [0.76, 0.76, 9.6, 10.8, 11.7], "log10_prefactor": 17.5}], "dmap*": [{"step": "dmap* → CH3CHCH2N(CH3)CH3* + O*", "rev-vdW-DF2": [-0.69, 1.14, 2.2, 4.1, 5.5], "r²SCAN+rVV10": [-0.81, 0.94, 4.3, 5.9, 7.0], "optB88-vdW": [-0.81, 1.12, 2.5, 4.3, 5.7], "RPBE": [-0.42, 1.17, 1.9, 3.9, 5.3], "bonds_at_the_saddle": "C–O 2.32 Å", "log10_prefactor": 14.2}, {"step": "dmap* → CH3N(CH3)CH2C(CH3)O* + H*", "rev-vdW-DF2": [0.7, 1.66, -2.6, 0.2, 2.2], "r²SCAN+rVV10": [0.46, 1.66, -2.6, 0.2, 2.2], "optB88-vdW": [0.79, 1.72, -3.2, -0.3, 1.7], "RPBE": [0.86, 1.67, -2.7, 0.1, 2.1], "bonds_at_the_saddle": "C–H 2.13 Å", "log10_prefactor": 14.8}, {"step": "dmap* → CH3N(CH2)CH2CH(CH3)O* + H*", "rev-vdW-DF2": [0.52, 1.68, -3.5, -0.6, 1.4], "r²SCAN+rVV10": [0.41, 1.48, -1.4, 1.1, 2.9], "optB88-vdW": [0.52, 1.79, -4.6, -1.6, 0.6], "RPBE": [0.57, 1.87, -5.5, -2.3, 0.0], "bonds_at_the_saddle": "C–H 1.64 Å", "log10_prefactor": 14.1}], "CH3*": [{"step": "CH3* → CH2* + H*", "rev-vdW-DF2": [0.57, 1.35, -0.9, 1.4, 3.0], "r²SCAN+rVV10": [0.5, 1.33, -0.6, 1.6, 3.2], "optB88-vdW": [0.6, 1.42, -1.6, 0.8, 2.5], "RPBE": [0.72, 1.47, -2.1, 0.4, 2.2], "bonds_at_the_saddle": "C–H 1.92 Å", "log10_prefactor": 13.3}, {"step": "CH3* → CH3(g)", "rev-vdW-DF2": [2.19, 2.19, -6.5, -2.7, 0.0], "r²SCAN+rVV10": [2.18, 2.18, -6.4, -2.6, 0.1], "optB88-vdW": [2.18, 2.18, -6.4, -2.6, 0.0], "RPBE": [1.79, 1.79, -2.3, 0.8, 2.9], "log10_prefactor": 16.6}]}, "the_precursor_alone": {"about": "One dose and purge of the precursor on the clean face at 400 °C, in rev-vdW-DF2's simulation.", "gases_given_off_less_taken_up_per_nm2": {"Cu(dmap)2(g)": -28, "Hdmap(g)": 24, "CH3N(CH3)CH2C(CH3)O(g)": 14, "CH3CHCHN(CH3)CH3(g)": 13, "CH3CHCH2(g)": 2.2, "H2(g)": 1.9, "CH3NCH2(g)": 1.7}, "left_on_each_nm2": {"O*": 15, "Cu*": 6.5, "Al(dmap)*": 2.5}, "one_of_its_routes": "1/5 CuAl2(s) + Cu(dmap)2(g) → 2/5 Cu3Al(s) + Hdmap(g) + CH3N(CH3)CH2C(CH3)O(g)", "steps": [{"step": "Cu(dmap)2(g) → Cu(dmap)2*", "values": "as above"}, {"step": "Cu(dmap)2* → Cu(dmap)* + dmap*, with no saddle by assumption", "values": "as above"}, {"step": "Cu(dmap)* → Cu* + dmap*", "values": "as above"}, {"step": "dmap* → CH3N(CH3)CH2C(CH3)O* + H*", "values": "as above"}, {"step": "dmap* + H* → Hdmap*", "values": "as above"}, {"step": "Hdmap* → Hdmap(g)", "values": "as above"}, {"step": "CH3N(CH3)CH2C(CH3)O* → CH3N(CH3)CH2C(CH3)O(g)", "rev-vdW-DF2": [2.09, 2.09, -1.0, 2.7, 5.2], "r²SCAN+rVV10": [2.41, 2.41, -4.5, -0.2, 2.8], "optB88-vdW": [2.16, 2.16, -1.9, 2.0, 4.7], "RPBE": [0.48, 0.48, 13.0, 13.1, 13.1], "log10_prefactor": 21.0}, {"step": "Cu* → Cu(s)", "values": "as above"}, {"step": "3/5 CuAl2(s) → 1/5 Cu3Al(s) + Al*", "times": "1/3", "reaction_energy_eV": {"rev-vdW-DF2": 0.17, "r²SCAN+rVV10": 0.07, "optB88-vdW": 0.18, "RPBE": 0.17}}, {"step": "3 Cu(s) + Al* → Cu3Al(s)", "times": "1/3", "reaction_energy_eV": {"rev-vdW-DF2": -0.78, "r²SCAN+rVV10": -0.77, "RPBE": -0.78}}]}, "by_thermodynamics": {"about": "Each reactant's most favourable overall reaction by itself or with the film, whatever its rate, among the calculated solids and this network's gases, by rev-vdW-DF2's free energy at 300 °C.", "Cu(dmap)2": {"reaction": "53/3 CuAl2(s) + Cu(dmap)2(g) → 2/3 Al2O3(s) + 10/3 Al4C3(s) + 56/3 CuAl(s) + 2 AlN(s) + 12 H2(g)", "electronic energy, and free energy at 200, 300 and 400 °C with each gas at 1 bar, in eV": {"rev-vdW-DF2": [-14.65, -22.4, -23.42, -24.47], "r²SCAN+rVV10": [-16.7, -24.45, -25.47, -26.52], "optB88-vdW": [-17.44, -25.18, -26.21, -27.25], "RPBE": [-9.52, -17.27, -18.29, -19.34]}, "agreement": "The functionals agree on the sign at 300 °C, where they differ by up to 7.92 eV, or 34% of its mean size."}, "AlH(CH3)2": {"reaction": "5/3 CuAl2(s) + AlH(CH3)2(g) → 2/3 Al4C3(s) + 5/3 CuAl(s) + 7/2 H2(g)", "electronic energy, and free energy at 200, 300 and 400 °C with each gas at 1 bar, in eV": {"rev-vdW-DF2": [-0.55, -1.9, -2.07, -2.25], "r²SCAN+rVV10": [-0.7, -2.04, -2.22, -2.4], "optB88-vdW": [-0.76, -2.11, -2.28, -2.46], "RPBE": [0.45, -0.9, -1.07, -1.25]}, "agreement": "The functionals agree on the sign at 300 °C, where they differ by up to 1.21 eV, or 63% of its mean size."}}, "decomposition_in_the_gas": {"method": "Single points in Gaussian bases in our DFT code, on PBE0-D3(BJ) structures, for the single steps that a search with the learned potential OrbMol-v2 found likeliest. Saddles have transition-state theory's rates, and bonds that break without one a ceiling, from rejoining at every collision. The rates are for 10 Pa of the vapour in 100 Pa of N2, and are forward ones alone, so less is lost where the products rejoin. Surfaces, chains and routes of several steps aren't counted, and can be far faster. Against 5 measured rates of silanes' and aluminium alkyls' eliminations at high pressure, the rates were off by a mean factor of 18.1 in ωB97M-V, 19.8 in PBE0-D3(BJ) and 86.0 in r²SCAN-D4. As free-energy barriers, in ωB97M-V, 8 differences between them of over 0.2 eV (0.68 on average) were 29% off, and 100% had the right sign. So ωB97M-V missed our pass mark (tenfold, with differences under 50% off and 85% right in sign). No transition metal's rate was checked, nor the slowing at low pressure. These rates aren't in the simulation.", "Cu(dmap)2": {"fastest_at_400_°C": "Cu(dmap)2 → CuH(dmap) + CH3N(CH3)CH2C(CH3)O", "log10 of the calculated channels' forward rate per second at 200, 300 and 400 °C": {"ωB97M-V": [-3.4, -0.4, 1.7], "PBE0-D3(BJ)": [-2.5, 0.4, 2.4], "r²SCAN-D4": [-1.3, 1.3, 3.2], "ωB97M(2)": [-3.2, -0.2, 1.9]}}, "AlH(CH3)2": {"fastest_at_400_°C": "AlH(CH3)2 → AlH(CH3) + CH3", "log10 of a ceiling on the calculated channels' forward rate per second at 200, 300 and 400 °C": {"ωB97M-V": [-20.9, -14.0, -9.5], "PBE0-D3(BJ)": [-19.9, -12.5, -7.8], "r²SCAN-D4": [-18.8, -11.5, -6.9], "ωB97M(2)": [-21.1, -13.9, -9.3], "CCSD(T)": [-20.2, -13.2, -8.7]}, "notes_on_the_results": {"doubts": ["The splitting of Al2H2(CH3)4 or Al3H3(CH3)6 isn't counted as decomposition. In ωB97M-V, under 0.1% of the formula units in 10 Pa are single AlH(CH3)2 at 100 °C, and 99.9% at 400 °C. The total lacks their reactions with each other, and the oligomers' own channels."]}}}}, "simulated_growth": {"about": "Simulated every 25 °C. Growth is the metal's atoms a nm² in the last cycle, and counts from 0.15. It's unlimited, as in chemical vapour deposition, if it's over 30 or if a dose of the precursor by itself still deposits over a quarter as much after 200 to 1,900 s of it, on the shared steps, which lack any traps or routes that this cycle's add. That deposit may then still be changing, by tenfold or more. What one reactant deposits otherwise is named at about that share, and etching is a net loss of the metal. Such rates assume an endless supply of gas. Self-limited growth needn't be saturated, since the cycle may clear the residues that stop a reactant by itself. A window is where growth is self-limited, the metal's share of the deposit is within 9 at.% of the film's, the precursor doesn't go on depositing with its residues, and no foreign solid is named. One is named only if it's favoured at the end of every dose (in unlimited growth, of the precursor's), among the elements and the incomplete set of compounds, nearly all binary, that were calculated. The face also has to hold over one atom a nm² of each of its foreign elements, even if only in whole ligands, so a solid may be favoured within a window too. Of several, the one that gains most for each of its atoms is named, though another may be more stable. Where the cycles swing, and no solid passes that test in all of them, one that passes it in over half of them is named. Wherever growth passed those tests as self-limited, up to five cycles were also run with the precursor's dose 100 times as long, and likewise with that of any co-reactant with Al or Zn. The precursor's part of a deposit is its metal, and that co-reactant's is all the rest. Unless that part was then under 4.5 atoms a nm², or under 7.5 times the usual growth, whole runs followed with the dose 10 and 100 times as long, and one that swings gives its mean. A rise from one length to the next is steep if each usual dose's length adds over 0.15 atoms a nm², and over a quarter of the usual growth. Growth doesn't count as self-limited where that part passes 45 atoms a nm² (80 for the precursor on a metal, with a co-reactant of Si or B, or with one of Al or Zn where the precursor alone deposits under 0.15) with or after a steep rise, even if it then levels off. Where the hundredfold dose gave under 45, but over 13.5 and over 22.5 times the usual growth, a dose 1,000 times as long was run too, which counts only if its own rise is steep. All those runs start from the clean face, which a longer dose can poison sooner, so a rise can be missed. The amounts are given up to 400 °C, and not for the further runs. All four functionals put every checked deposition from a halide, a carbonyl or RuO4 too far uphill, by about half of its enthalpy's mean size, so a lack of growth, or etching, may be false even where they agree.", "doubt": "As the precursor lands, a ligand already lets go of much of its hold on the metal, so its binding includes that, and its first barriers aren't those of the whole molecule. Whether a search finds such a form is partly chance, and can make similar precursors' binding differ by over 2 eV. The precursor's carbon has no sink in the model's main runs, so any that stays shuts the face, and limits the growth by assumption. A lack of deposition by the precursor alone, or a window's upper end, is therefore no sign that it's stable. In the other limit, if its carbon can also become graphite with no barrier, which may be too easy, the precursor alone still stops up to 650 °C in rev-vdW-DF2. Other residues, or fragments that don't reach bare C, can still shut the face, so that is no sign of stability either. At 50 and 125 °C in rev-vdW-DF2; 150 °C in optB88-vdW; 50 °C in RPBE the cycles don't settle, but swing, and their mean is given. Such swings need the model's uniform layer, and may not be real. Near or below the simulated amounts of Cu* and O*, DFT's layers rebuild the face or react, so their saturation is unsure, and a real face may go on reacting.", "rev-vdW-DF2": {"outcomes": {"50 °C": "growth, off the film's composition, with solid Al2O3 favoured; the co-reactant by itself, from the clean face, goes on depositing its own metal", "75 to 100 °C": "the cycles deposit an excess of the co-reactant's metal, off the film's composition, with solid Al2O3 favoured; the co-reactant by itself, from the clean face, goes on depositing its own metal", "125 °C": "growth, off the film's composition, with solid Al2O3 favoured; the co-reactant by itself, from the clean face, goes on depositing its own metal", "150 to 550 °C": "the cycles deposit an excess of the co-reactant's metal, off the film's composition, with solid Al2O3 favoured; the co-reactant by itself, from the clean face, goes on depositing its own metal", "575 to 650 °C": "the cycles deposit an excess of the co-reactant's metal, off the film's composition, with solid Al2O3 favoured; a dose converts or removes nearly all of the main solid within reach, so the amounts may depend on that assumed depth; the co-reactant by itself, from the clean face, goes on depositing its own metal"}, "°C": [100, 150, 200, 250, 300, 350, 400], "Cu in a cycle": [4.3, 2.4, 2.1, 1.9, 1.4, 1.3, 1.3], "Al in a cycle": [400, 5700, 1300, 1600, 6300, 20000, 50000], "Cu from the precursor alone, with no sink for its carbon": [0, 0.012, 0.027, 0.027, 0.024, 0.013, 0.027], "Cu from the precursor alone, if its residues can form solids, and its carbon graphite, with no barrier": [0, 0.012, 0.027, 0.028, 0.026, 0.014, 0.0084], "atoms from AlH(CH3)2 alone, in one dose after a long exposure of the clean face": [400, 6600, 63000, 380000, 1500000, 3500000, 3900000], "still_changing_in_the_last_cycle": "175 to 250 and 400 to 425 °C", "where_the_layer_swings_from_cycle_to_cycle_so_that_the_last_ones'_mean_is_given": "50 and 125 °C", "C left in broken ligands by its first dose": [0.4, 1.0, 1.1, 0.012, 0.0088, 0.02, 0.034]}, "r²SCAN+rVV10": {"outcomes": {"50 °C": "no growth of CuAl2, with solid Al2O3 favoured; the co-reactant by itself, from the clean face, goes on depositing its own metal", "75 to 100 °C": "growth, off the film's composition, with solid Al2O3 favoured; the co-reactant by itself, from the clean face, goes on depositing its own metal", "125 °C": "the cycles deposit an excess of the co-reactant's metal, off the film's composition, with solid Al2O3 favoured; the co-reactant by itself, from the clean face, goes on depositing its own metal", "150 to 200 °C": "the cycles deposit an excess of the co-reactant's metal, off the film's composition, with solid C favoured; the co-reactant by itself, from the clean face, goes on depositing its own metal", "225 to 275 °C": "the cycles deposit an excess of the co-reactant's metal, off the film's composition, with solid Al2O3 favoured; the co-reactant by itself, from the clean face, goes on depositing its own metal", "300 to 350 °C": "the cycles deposit an excess of the co-reactant's metal, with solid Al2O3 favoured; the co-reactant by itself, from the clean face, goes on depositing its own metal", "375 to 575 °C": "the cycles deposit an excess of the co-reactant's metal, off the film's composition, with solid Al2O3 favoured; the co-reactant by itself, from the clean face, goes on depositing its own metal", "600 °C": "the cycles deposit an excess of the co-reactant's metal, off the film's composition, with solid C favoured; the co-reactant by itself, from the clean face, goes on depositing its own metal", "625 to 650 °C": "the cycles deposit an excess of the co-reactant's metal, off the film's composition, with solid Al2O3 favoured; the co-reactant by itself, from the clean face, goes on depositing its own metal"}, "°C": [100, 150, 200, 250, 300, 350, 400], "Cu in a cycle": [2.8, 3.3, 2.9, 2.5, 0.1, 0.092], "Al in a cycle": [26, 500, 100, 880, 3800, 17000, 64000], "Cu from the precursor alone, with no sink for its carbon": [0, 0.025, 0, 0, 0, 0, 0], "Cu from the precursor alone, if its residues can form solids, and its carbon graphite, with no barrier": [0, 0.025, 0, 0, 0, 0, 0], "atoms from AlH(CH3)2 alone, in one dose after a long exposure of the clean face": [2500, 26000, 140000, 450000, 1100000, 2200000, 3300000], "still_changing_in_the_last_cycle": "175 and 450 to 575 °C", "C left in broken ligands by its first dose": [0.65, 1.4, 2.4, 0.33, 0, 0.0056, 0.0093], "at_50_°C_where_the_cycles_give_no_growth": {"left_on_each_nm2": {"dmap*": 4.3, "Al(dmap)*": 2.5, "Al*": 0.91, "Cu*": 0.87}, "most_limiting_step": "dmap* → CH3N(CH3)CH2C(CH3)O* + H*, in the dose and purge of AlH(CH3)2. Its barrier on the bare face is 1.66 eV. Made ten times faster both ways, it raises the growth a few cycles later from 7.9e-05 to 0.00019, the most of 12 tried that pile up no residue. Over the last 20 of 200 more cycles the mean growth is 0.00036 with that haste, and 8.1e-05 without."}}, "optB88-vdW": {"outcomes": {"50 °C": "no growth of CuAl2, with solid Al2O3 favoured; the co-reactant by itself, from the clean face, goes on depositing its own metal", "75 °C": "no growth of CuAl2, with solid C favoured; the co-reactant by itself, from the clean face, goes on depositing its own metal", "100 °C": "growth, off the film's composition, with solid Al2O3 favoured; the co-reactant by itself, from the clean face, goes on depositing its own metal", "125 °C": "the cycles deposit an excess of the co-reactant's metal, off the film's composition, with solid Al2O3 favoured; the co-reactant by itself, from the clean face, goes on depositing its own metal", "150 °C": "growth, off the film's composition, with solid Al2O3 favoured; the co-reactant by itself, from the clean face, goes on depositing its own metal", "175 to 625 °C": "the cycles deposit an excess of the co-reactant's metal, off the film's composition, with solid Al2O3 favoured; the co-reactant by itself, from the clean face, goes on depositing its own metal", "650 °C": "the cycles deposit an excess of the co-reactant's metal, off the film's composition, with solid Al2O3 favoured; a dose converts or removes nearly all of the main solid within reach, so the amounts may depend on that assumed depth; the co-reactant by itself, from the clean face, goes on depositing its own metal"}, "°C": [100, 150, 200, 250, 300, 350, 400], "Cu in a cycle": [2.9, 0.17, 1.7, 1.9, 1.3, 1.3, 1.2], "Al in a cycle": [14, 2.2, 670, 1600, 2400, 9100, 26000], "Cu from the precursor alone, with no sink for its carbon": [0, 0.03, 0.063, 0.026, 0.016, 0.028, 0.016], "Cu from the precursor alone, if its residues can form solids, and its carbon graphite, with no barrier": [0, 0.03, 0.063, 0.027, 0.016, 0.015, 0.0085], "atoms from AlH(CH3)2 alone, in one dose after a long exposure of the clean face": [19, 420, 5200, 43000, 260000, 900000, 1800000], "still_changing_in_the_last_cycle": "200 to 275 and 425 to 475 °C", "where_the_layer_swings_from_cycle_to_cycle_so_that_the_last_ones'_mean_is_given": "150 °C", "C left in broken ligands by its first dose": [0, 4.8, 4.0, 0.026, 0, 0.015, 0.031], "at_75_°C_where_the_cycles_give_no_growth": {"left_on_each_nm2": {"dmap*": 4.3, "Al(dmap)*": 2.5, "Cu*": 0.91, "Al*": 0.46}, "most_limiting_step": "AlH(CH3)2* → Al(CH3)2* + H*, in the dose and purge of AlH(CH3)2. Its barrier on the bare face is 0.13 eV. Made ten times faster both ways, it raises the growth a few cycles later from 0.00011 to 3.3, the most of 13 tried that pile up no residue. Over the last 20 of 200 more cycles the mean growth is 3.2 with that haste, and 0.00012 without."}}, "RPBE": {"outcomes": {"50 to 75 °C": "self-limited growth, off the film's composition, with solid Al2O3 favoured", "100 to 125 °C": "growth, off the film's composition, with solid Al2O3 favoured; the co-reactant by itself, from the clean face, goes on depositing its own metal", "150 °C": "growth, with solid Al2O3 favoured; the co-reactant by itself, from the clean face, goes on depositing its own metal", "175 to 225 °C": "growth, off the film's composition, with solid Al2O3 favoured; the co-reactant by itself, from the clean face, goes on depositing its own metal", "250 to 525 °C": "the cycles deposit an excess of the co-reactant's metal, off the film's composition, with solid Al2O3 favoured; the co-reactant by itself, from the clean face, goes on depositing its own metal", "550 to 575 °C": "the cycles deposit an excess of the co-reactant's metal, off the film's composition, with solid C favoured; the co-reactant by itself, from the clean face, goes on depositing its own metal", "600 to 650 °C": "the cycles deposit an excess of the co-reactant's metal, off the film's composition, with solid Al2O3 favoured; the co-reactant by itself, from the clean face, goes on depositing its own metal"}, "°C": [100, 150, 200, 250, 300, 350, 400], "Cu in a cycle": [1.2, 1.2, 1.4, 0.24, 1.2, 0.65, 0.35], "Al in a cycle": [1.2, 2.9, 15, 60, 310, 810, 2400], "Cu from the precursor alone, with no sink for its carbon": [0.029, 0, 0, 0, 0, 0, 0], "Cu from the precursor alone, if its residues can form solids, and its carbon graphite, with no barrier": [0.023, 0, 0, 0, 0, 0, 0], "atoms from AlH(CH3)2 alone, in one dose after a long exposure of the clean face": [2.2, 46, 490, 2600, 4500, 6000, 7700], "atoms a nm² in a cycle with longer doses of AlH(CH3)2": {"75 °C, where a longer dose's amounts are still changing": {"times as long": [1, 10, 100], "Cu": [1.9, 1.8, 1.6], "Al": [0.017, 1.9, 15]}}, "still_changing_in_the_last_cycle": "300 to 425 °C", "where_the_layer_swings_from_cycle_to_cycle_so_that_the_last_ones'_mean_is_given": "50 and 100 °C", "C left in broken ligands by its first dose": [0.006, 0.0095, 0.015, 0, 0, 0, 0]}, "rev-vdW-DF2, if every adsorbate crowds every other": {"50 to 150 °C": "no growth of CuAl2, with solid Al2O3 favoured; the co-reactant by itself, from the clean face, goes on depositing its own metal", "175 °C": "no growth of CuAl2, with solid C favoured; the co-reactant by itself, from the clean face, goes on depositing its own metal", "200 °C": "no growth of CuAl2, with solid Al2O3 favoured; the co-reactant by itself, from the clean face, goes on depositing its own metal", "225 °C": "the cycles deposit an excess of the co-reactant's metal, off the film's composition, with solid Al2O3 favoured; the co-reactant by itself, from the clean face, goes on depositing its own metal", "250 to 650 °C": "no growth of CuAl2, with solid Al2O3 favoured; the co-reactant by itself, from the clean face, goes on depositing its own metal"}}, "one_simulated_cycle": {"about": "The mean of the last 29 of the 100 cycles, which swing, of rev-vdW-DF2's simulation at 50 °C, on each nm². Only the largest amounts are given.", "doses": [{"dose": "Cu(dmap)2", "gases_given_off_less_taken_up": {"Hdmap(g)": 4.0, "Cu(dmap)2(g)": -2.5, "AlH2(CH3)(g)": 0.27, "AlH2(dmap)(g)": 0.22, "Al(dmap)(CH3)2(g)": 0.12}, "left_after_its_purge": {"O*": 9.8, "Al(dmap)(CH3)*": 2.1, "N(CH3)2*": 1.1, "Cu*": 0.72, "dmap*": 0.44, "Al*": 0.4}, "change_in_solids": {"CuAl(s)": -0.4, "Cu9Al4(s)": 0.27}}, {"dose": "AlH(CH3)2", "gases_given_off_less_taken_up": {"AlH(CH3)2(g)": -6.3, "Al(CH3)3(g)": 6.2, "H2(g)": 2.2, "[AlH(CH3)2]2(g)": -1.9, "Al(dmap)(CH3)2(g)": 0.43, "AlH2(dmap)(g)": 0.28}, "left_after_its_purge": {"O*": 9.8, "H*": 4.3, "Al(dmap)(CH3)*": 1.9, "Al*": 1.3, "N(CH3)2*": 1.1, "Cu*": 0.25}, "change_in_solids": {"CuAl(s)": 2.8, "Cu9Al4(s)": -0.26}}]}, "simulated_window_up_to_400_°C": {"rev-vdW-DF2": "none", "r²SCAN+rVV10": "none", "optB88-vdW": "none", "RPBE": "none", "agreement": "No functional has one.", "rev-vdW-DF2, if every adsorbate crowds every other": "none", "self-limited growth, without the window's other conditions": {"rev-vdW-DF2": "none", "r²SCAN+rVV10": "none", "optB88-vdW": "none", "RPBE": "50 to 75 °C"}}}